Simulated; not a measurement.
{"material": "ScAs on BeTe(001)", "family": "semiconductors under one contact", "design": {"semiconductor": "BeTe", "face": "(001)", "contact": "ScAs"}, "name": "ScAs on BeTe(001)", "semiconductor": "BeTe", "semiconductor_face": "(001)", "contact": "ScAs", "contact_structure": "rock salt", "contact_space_group": "Fm-3m", "spin": "none, so any magnetic order is left out", "terminating_element": null, "segregated_element": null, "method": "Periodic cells of alternating semiconductor and contact, each with two interfaces and its own orientation of the contact, which takes the strain. The learned potential PET-MAD chose each cell's endings and arrangement. Our DFT code then relaxed all but the semiconductor's middle in r²SCAN (PAW, 480 eV). A barrier joins r²SCAN's Fermi level to the bulk's HSE06 band edges through the electrostatic potential in that middle, with spin–orbit coupling in the valence edge. It and the interface energy are means of the cell's two interfaces. The interface energy is against the bulk semiconductor and the strained contact, whose strain energy is the learned potential's, at the chemical potentials given, which are in the middle of any range that is left free, and against the pure element for any added atoms. That with no reservoir has each cell at the potentials that favour it least, of those that the two crystals allow. A relaxation has settled once its forces are under 0.12 eV/Å and the next step promises under 0.03 eV, or once they are under 0.35 eV/Å and two steps have gained under 0.03 eV.", "check_against_measurements": {"summary": "The calculated electron barriers were compared with 84 published values, for cleanly laid metals and a few silicides on 16 semiconductors, and their difference between two semiconductors under one contact was 0.42 eV off (root mean square), or 0.38 eV without two partly finished cases. Diamond, SiC, GaN and ZnO were then set aside, as their barriers had been 0.6 to 1.2 eV off in separate checks of changing the contact, and on the other eleven it was 0.30 eV off, against 0.58 eV for predicting none, with barriers that were 0.16 eV too low on average, and nearly 0.4 eV on ZnS, ZnTe and CdTe. The difference between two contacts on one III–V crystal was worse than predicting none, and so was that between two nitrides or other such compounds on Si or Ge. On Ge, counting a later comparison, six of the seven contacts that were calculated under 0.35 eV measure 0.49 to 0.60. The ordered alloys, InAs, GaSb, AlSb, AlP, BP, BAs, BeTe, CdSe, the polar faces of CdS, compound contacts on any of these but Si and Ge, hole barriers, interface energies and the effect of changing the face are unchecked.", "properties": {"electron barrier": {"bar": "missed, with an error in a change of 0.42 eV, against a bar of 0.40 and 1.50 for predicting no change, once two partly finished cases are counted", "least_change_taken_as_resolved": "0.45 eV"}}, "failed": {"a barrier's change between two contacts on one III–V crystal": "an error in a change of 0.22 eV, against a bar of 0.40 and 0.17 for predicting no change", "a barrier's change between two nitrides or other such compounds on Si or Ge": "an error in a change of 0.36 eV, against a bar of 0.40 and 0.26 for predicting no change"}}, "notes": ["arsenic's chemical potential is against its layers as r²SCAN relaxed them, which lie much further apart than in grey arsenic", "every interface is clean and at 0 K; the search lets the outer 3 to 4 Å of each crystal mix, which for a reactive metal can take up most or all of the contact, as that may be only 11 Å thick", "the search is short and can miss the lowest arrangement, and the barriers have no image lowering or band bending", "the k-mesh is shifted to leave out the zone's centre, so states at a band's very edge aren't sampled; a negative barrier means that the Fermi level lies in the band, and its size is rough", "VASP supplied the band edges' small steps from the k-mesh to the true extrema, and the spin–orbit shift"], "caution": "Some of these results are doubtful; see the notes after them.", "electron_barrier_eV": 1.69, "hole_barrier_eV": 0.72, "hse06_band_gap_eV": 2.41, "interface_energy_J_per_m2": 0.51, "interface_energy_with_no_reservoir_J_per_m2": 1.34, "values_are": "means over the cells", "cells_without_a_result": 0, "barrier_standard_error_eV": 0.31, "barrier_standard_error_is": "from the difference between a cell's two interfaces", "chemical_potentials_against_the_elements_eV": {"Be": -0.47, "Te": -0.47, "Sc": -1.61, "As": -1.61}, "cells": [{"contact_face": "(100)", "contact_strains_percent": [3.4, 3.4], "area_angstrom2": 64.1, "formula": "As24Be27Sc25Te28", "electron_barrier_eV": 1.63, "hole_barrier_eV": 0.78, "interface_energy_J_per_m2": 0.45, "rough_electron_barriers_at_the_semiconductors_upper_and_lower_faces_from_the_field_in_its_middle_eV": [0.98, 2.28], "depth_of_the_deepest_atom_whose_bonding_differs_from_the_bulks_angstrom": 4.2, "k_mesh": [4, 4, 1], "largest_force_eV_per_angstrom": 0.031, "relaxation_settled": true, "thickest_mixed_layer_angstrom": 0.9, "contact_atoms": 49, "contact_atoms_over_3.6_angstrom_from_the_semiconductors": 36, "structure_from_the_learned_potential": {"lattice_angstrom": [[8.005, 0.0, 0.0], [0.0, 8.005, 0.0], [-2.01, 1.952, 36.43]], "species": ["As", "As", "As", "As", "Sc", "Sc", "Sc", "Sc", "Sc", "Sc", "Sc", "Sc", "As", "As", "As", "As", "Be", "Be", "Te", "Te", "Te", "Te", "Be", "Be", "Be", "Be", "Te", "Te", "Te", "Te", "Be", "Be", "Be", "Be", "Te", "Te", "Te", "Te", "Be", "Be", "Be", "Be", "Te", "Te", "Te", "Te", "Be", "Be", "Be", "Be", "Te", "Te", "Te", "Te", "Be", "Be", "Be", "Be", "Te", "Te", "Te", "Te", "Be", "Be", "Be", "Be", "Te", "Te", "Te", "Te", "Sc", "Be", "As", "As", "As", "As", "Sc", "Sc", "Sc", "Sc", "Sc", "Sc", "As", "As", "Sc", "Sc", "As", "As", "Sc", "As", "Sc", "As", "Sc", "As", "Sc", "As", "Sc", "As", "Sc", "As", "Sc", "As", "Sc", "As"], "cartesian_positions_angstrom": [[2.007, 0.034, -14.096], [6.01, 3.987, -14.093], [6.01, 0.034, -14.093], [2.007, 3.988, -14.096], [4.009, 6.014, -14.106], [0.007, 6.014, -14.106], [4.008, 2.012, -14.033], [0.008, 2.012, -14.032], [2.009, 7.847, -11.43], [6.012, 4.174, -11.428], [2.01, 4.174, -11.43], [6.012, 7.847, -11.428], [4.009, 6.009, -11.404], [0.007, 6.009, -11.404], [4.007, 2.006, -11.188], [8.01, 2.006, -11.188], [6.003, 2.005, -9.691], [2.002, 2.005, -9.692], [6.006, 4.068, -8.481], [6.005, 7.944, -8.482], [2.004, 4.068, -8.482], [2.002, 7.944, -8.483], [8.007, 3.996, -7.094], [4.002, 0.009, -7.096], [4.004, 3.996, -7.094], [0.0, 0.008, -7.095], [4.003, 6.004, -5.658], [4.004, 2.001, -5.656], [0.001, 6.003, -5.658], [0.001, 2.002, -5.656], [6.004, 2.001, -4.245], [6.004, 6.004, -4.245], [2.001, 2.001, -4.245], [2.001, 6.004, -4.245], [6.004, 4.002, -2.83], [6.004, 8.005, -2.83], [2.001, 4.002, -2.83], [2.001, 8.005, -2.83], [0.0, 0.0, -1.415], [0.0, 4.002, -1.415], [4.002, 0.0, -1.415], [4.002, 4.002, -1.415], [0.0, 2.001, 0.0], [0.0, 6.004, 0.0], [4.002, 2.001, 0.0], [4.002, 6.004, 0.0], [2.001, 6.004, 1.415], [2.001, 2.001, 1.415], [6.004, 6.004, 1.415], [6.004, 2.001, 1.415], [2.001, 8.005, 2.83], [2.001, 4.002, 2.83], [6.004, 8.005, 2.83], [6.004, 4.002, 2.83], [4.002, 4.002, 4.245], [4.002, 0.0, 4.245], [8.005, 4.002, 4.245], [8.005, 0.0, 4.245], [4.002, 6.002, 5.714], [4.001, 1.997, 5.67], [-0.001, 6.008, 5.599], [-0.002, 1.996, 5.683], [1.865, 5.973, 7.086], [5.974, 2.044, 7.087], [2.026, 2.041, 7.088], [6.136, 5.974, 7.086], [6.011, 0.005, 8.518], [1.989, 0.004, 8.521], [1.892, 4.0, 8.523], [6.109, 4.003, 8.524], [3.998, 5.881, 8.931], [8.001, 7.884, 9.931], [8.0, 1.845, 11.381], [-0.003, 6.09, 11.415], [4.0, 2.001, 11.499], [3.998, 5.925, 11.515], [1.976, 3.907, 11.49], [6.022, 3.907, 11.492], [2.118, 0.017, 11.646], [5.876, 0.014, 11.648], [-0.003, 6.003, 14.177], [8.001, 1.934, 14.19], [1.965, 3.97, 14.178], [6.031, 3.97, 14.18], [3.998, 1.995, 14.223], [3.999, 5.937, 14.248], [2.014, 7.966, 14.262], [5.982, 7.967, 14.262], [1.989, 3.965, 16.924], [-0.003, 5.965, 16.913], [1.996, 7.968, 16.948], [-0.003, 1.967, 16.91], [6.01, 3.965, 16.925], [3.999, 5.955, 16.93], [6.003, 7.967, 16.948], [3.999, 1.976, 16.928], [-0.002, 1.974, 19.626], [6.003, 3.964, 19.647], [-0.002, 5.954, 19.625], [6.0, 7.967, 19.635], [4.0, 1.976, 19.631], [1.997, 3.964, 19.647], [4.0, 5.951, 19.635], [1.999, 7.967, 19.634]]}, "structure_relaxed_in_r2scan": {"lattice_angstrom": [[8.005, 0.0, 0.0], [0.0, 8.005, 0.0], [-2.011, 1.961, 36.447]], "species": ["As", "As", "As", "As", "Sc", "Sc", "Sc", "Sc", "Sc", "Sc", "Sc", "Sc", "As", "As", "As", "As", "Be", "Be", "Te", "Te", "Te", "Te", "Be", "Be", "Be", "Be", "Te", "Te", "Te", "Te", "Be", "Be", "Be", "Be", "Te", "Te", "Te", "Te", "Be", "Be", "Be", "Be", "Te", "Te", "Te", "Te", "Be", "Be", "Be", "Be", "Te", "Te", "Te", "Te", "Be", "Be", "Be", "Be", "Te", "Te", "Te", "Te", "Be", "Be", "Be", "Be", "Te", "Te", "Te", "Te", "Sc", "Be", "As", "As", "As", "As", "Sc", "Sc", "Sc", "Sc", "Sc", "Sc", "As", "As", "Sc", "Sc", "As", "As", "Sc", "As", "Sc", "As", "Sc", "As", "Sc", "As", "Sc", "As", "Sc", "As", "Sc", "As", "Sc", "As"], "cartesian_positions_angstrom": [[2.007, 0.023, -14.106], [6.01, 3.988, -14.101], [6.01, 0.027, -14.102], [2.007, 3.991, -14.104], [4.007, 6.01, -14.113], [0.008, 6.01, -14.113], [4.009, 2.007, -14.049], [0.006, 2.007, -14.049], [2.007, 7.852, -11.449], [6.009, 4.167, -11.446], [2.007, 4.165, -11.449], [6.009, 7.85, -11.449], [4.009, 6.009, -11.394], [0.005, 6.009, -11.394], [4.005, 2.006, -11.19], [8.011, 2.006, -11.189], [6.005, 2.004, -9.67], [2.002, 2.005, -9.67], [6.007, 4.065, -8.473], [6.005, 7.948, -8.474], [2.003, 4.066, -8.472], [2.004, 7.947, -8.474], [8.007, 3.987, -7.087], [4.004, 0.019, -7.088], [4.005, 3.986, -7.089], [0.002, 0.02, -7.09], [4.003, 6.004, -5.659], [4.003, 2.003, -5.646], [0.0, 6.007, -5.659], [0.001, 2.002, -5.646], [6.004, 2.001, -4.245], [6.004, 6.004, -4.245], [2.001, 2.001, -4.245], [2.001, 6.004, -4.245], [6.004, 4.002, -2.83], [6.004, 8.005, -2.83], [2.001, 4.002, -2.83], [2.001, 8.005, -2.83], [0.0, 0.0, -1.415], [0.0, 4.002, -1.415], [4.002, 0.0, -1.415], [4.002, 4.002, -1.415], [0.0, 2.001, 0.0], [0.0, 6.004, 0.0], [4.002, 2.001, 0.0], [4.002, 6.004, 0.0], [2.001, 6.004, 1.415], [2.001, 2.001, 1.415], [6.004, 6.004, 1.415], [6.004, 2.001, 1.415], [2.001, 8.005, 2.83], [2.001, 4.002, 2.83], [6.004, 8.005, 2.83], [6.004, 4.002, 2.83], [4.002, 4.002, 4.245], [4.002, 0.0, 4.245], [8.005, 4.002, 4.245], [8.005, 0.0, 4.245], [4.001, 6.006, 5.703], [4.002, 1.995, 5.664], [-0.002, 6.006, 5.611], [-0.0, 2.0, 5.682], [1.875, 5.97, 7.078], [5.976, 2.038, 7.086], [2.027, 2.037, 7.087], [6.127, 5.97, 7.079], [6.01, -0.003, 8.515], [1.989, -0.004, 8.516], [1.911, 4.0, 8.518], [6.091, 4.0, 8.518], [4.0, 5.878, 8.966], [8.002, 7.875, 9.913], [8.001, 1.861, 11.371], [-0.004, 6.076, 11.396], [3.999, 1.984, 11.478], [3.999, 5.931, 11.53], [1.987, 3.905, 11.524], [6.011, 3.904, 11.524], [2.1, 0.012, 11.674], [5.898, 0.012, 11.674], [-0.004, 5.994, 14.193], [8.001, 1.948, 14.213], [1.97, 3.975, 14.189], [6.028, 3.974, 14.189], [3.999, 1.992, 14.237], [3.999, 5.951, 14.276], [2.017, 7.97, 14.271], [5.981, 7.97, 14.27], [1.993, 3.97, 16.946], [-0.004, 5.973, 16.912], [1.993, 7.971, 16.962], [-0.004, 1.967, 16.909], [6.005, 3.97, 16.946], [3.999, 5.96, 16.937], [6.005, 7.972, 16.962], [3.999, 1.98, 16.928], [-0.003, 1.978, 19.634], [6.004, 3.969, 19.657], [-0.003, 5.96, 19.629], [5.998, 7.972, 19.645], [3.999, 1.976, 19.637], [1.994, 3.969, 19.657], [3.999, 5.961, 19.645], [2.001, 7.972, 19.645]]}}, {"contact_face": "(110)", "contact_strains_percent": [3.4, -2.5], "area_angstrom2": 64.1, "formula": "As17Be31Sc22Te37", "electron_barrier_eV": 2.04, "hole_barrier_eV": 0.37, "interface_energy_J_per_m2": 0.55, "rough_electron_barriers_at_the_semiconductors_upper_and_lower_faces_from_the_field_in_its_middle_eV": [1.45, 2.63], "k_mesh": [6, 2, 1], "largest_force_eV_per_angstrom": 0.05, "relaxation_settled": true, "thickest_mixed_layer_angstrom": 2.4, "contact_atoms": 39, "contact_atoms_over_3.6_angstrom_from_the_semiconductors": 23, "structure_from_the_learned_potential": {"lattice_angstrom": [[4.002, 4.002, 0.0], [-8.005, 8.005, 0.0], [0.117, 2.297, 39.315]], "species": ["Sc", "Sc", "Sc", "As", "As", "As", "As", "Sc", "As", "Sc", "Sc", "Te", "Be", "Te", "Te", "Te", "Sc", "Be", "Be", "Te", "Te", "Te", "Te", "Be", "Be", "Be", "Be", "Te", "Te", "Te", "Te", "Be", "Be", "Be", "Be", "Te", "Te", "Te", "Te", "Be", "Be", "Be", "Be", "Te", "Te", "Te", "Te", "Be", "Be", "Be", "Be", "Te", "Te", "Te", "Te", "Be", "Be", "Be", "Be", "Te", "Te", "Te", "Te", "Be", "Be", "Be", "Be", "Te", "Te", "Te", "Te", "Be", "Be", "Be", "Te", "Te", "Be", "Te", "Te", "Te", "Sc", "Sc", "Sc", "As", "As", "As", "Sc", "Sc", "Sc", "Sc", "Sc", "Sc", "As", "As", "As", "Sc", "Sc", "Sc", "As", "As", "As", "Sc", "Sc", "Sc", "As", "As", "As"], "cartesian_positions_angstrom": [[-2.99, 10.716, -15.882], [-0.337, 8.005, -15.827], [2.349, 5.308, -15.822], [-4.986, 8.685, -15.809], [0.336, 3.334, -15.761], [-2.312, 5.976, -15.7], [3.692, 4.102, -13.97], [-3.691, 7.393, -13.941], [-1.633, 9.371, -13.846], [1.754, 2.086, -13.853], [-0.938, 4.478, -13.676], [0.911, 6.627, -13.601], [-3.287, 10.537, -13.066], [-2.636, 5.874, -11.655], [0.231, 2.905, -11.621], [-4.411, 9.234, -11.49], [-1.62, 8.655, -11.273], [1.767, 2.095, -9.784], [-2.042, 5.94, -9.332], [-6.106, 7.937, -8.636], [2.019, 4.088, -8.527], [-1.93, 8.101, -8.442], [-1.968, 3.834, -8.44], [-4.155, 8.06, -7.157], [3.982, 3.983, -7.119], [0.073, 3.967, -7.086], [-3.894, 4.01, -6.993], [0.009, 1.975, -5.641], [0.003, 5.985, -5.635], [-4.006, 6.054, -5.668], [-4.01, 10.0, -5.663], [-6.004, 6.004, -4.245], [2.001, 2.001, -4.245], [2.001, 6.004, -4.245], [-2.001, 6.004, -4.245], [-6.004, 8.005, -2.83], [2.001, 4.002, -2.83], [-2.001, 4.002, -2.83], [-2.001, 8.005, -2.83], [0.0, 8.005, -1.415], [-4.002, 8.005, -1.415], [0.0, 0.0, -1.415], [0.0, 4.002, -1.415], [-4.002, 6.004, 0.0], [-4.002, 10.006, 0.0], [0.0, 2.001, 0.0], [0.0, 6.004, 0.0], [2.001, 6.004, 1.415], [-2.001, 6.004, 1.415], [-2.001, 10.006, 1.415], [2.001, 2.001, 1.415], [-2.001, 4.002, 2.83], [-2.001, 8.005, 2.83], [-6.004, 8.005, 2.83], [2.001, 4.002, 2.83], [0.0, 0.0, 4.245], [0.0, 4.002, 4.245], [-4.002, 4.002, 4.245], [-4.002, 8.005, 4.245], [0.016, 1.991, 5.619], [-0.026, 6.021, 5.643], [-4.014, 6.013, 5.693], [-3.98, 9.984, 5.702], [-1.988, 2.026, 6.943], [-6.028, 9.862, 7.051], [-2.02, 6.128, 7.1], [-5.973, 5.979, 7.202], [1.945, 4.009, 8.328], [-1.976, 4.006, 8.438], [-5.941, 8.007, 8.646], [-2.038, 7.986, 8.686], [-4.048, 11.791, 9.534], [0.036, 7.504, 9.61], [0.007, 4.41, 9.616], [0.29, 5.886, 11.414], [-4.736, 10.826, 11.604], [-7.505, 8.302, 12.966], [-0.221, 2.469, 13.416], [-5.337, 7.594, 13.435], [-2.934, 4.956, 13.565], [1.881, 4.373, 13.774], [-0.865, 6.879, 13.945], [-3.518, 9.764, 14.012], [0.479, 5.596, 15.707], [-2.205, 8.28, 15.722], [-4.922, 11.011, 15.745], [-6.877, 8.977, 15.742], [-1.571, 3.627, 15.81], [-4.211, 6.274, 15.84], [-0.868, 6.96, 17.71], [-3.542, 9.646, 17.697], [1.795, 4.307, 17.712], [-0.198, 2.297, 17.648], [-2.873, 4.959, 17.696], [-5.552, 7.652, 17.661], [-4.211, 6.303, 19.634], [-6.877, 8.967, 19.614], [-1.543, 3.633, 19.633], [0.45, 5.641, 19.636], [-2.205, 8.298, 19.627], [-4.868, 10.965, 19.628], [-3.525, 9.62, 21.586], [1.791, 4.306, 21.564], [-0.884, 6.974, 21.614], [-2.883, 4.97, 21.577], [-5.538, 7.629, 21.546], [-0.21, 2.306, 21.521]]}, "structure_relaxed_in_r2scan": {"lattice_angstrom": [[4.002, 4.002, 0.0], [-8.005, 8.005, 0.0], [0.103, 2.3, 39.329]], "species": ["Sc", "Sc", "Sc", "As", "As", "As", "As", "Sc", "As", "Sc", "Sc", "Te", "Be", "Te", "Te", "Te", "Sc", "Be", "Be", "Te", "Te", "Te", "Te", "Be", "Be", "Be", "Be", "Te", "Te", "Te", "Te", "Be", "Be", "Be", "Be", "Te", "Te", "Te", "Te", "Be", "Be", "Be", "Be", "Te", "Te", "Te", "Te", "Be", "Be", "Be", "Be", "Te", "Te", "Te", "Te", "Be", "Be", "Be", "Be", "Te", "Te", "Te", "Te", "Be", "Be", "Be", "Be", "Te", "Te", "Te", "Te", "Be", "Be", "Be", "Te", "Te", "Be", "Te", "Te", "Te", "Sc", "Sc", "Sc", "As", "As", "As", "Sc", "Sc", "Sc", "Sc", "Sc", "Sc", "As", "As", "As", "Sc", "Sc", "Sc", "As", "As", "As", "Sc", "Sc", "Sc", "As", "As", "As"], "cartesian_positions_angstrom": [[-2.97, 10.724, -15.859], [-0.324, 7.99, -15.825], [2.362, 5.293, -15.832], [-4.973, 8.68, -15.821], [0.346, 3.32, -15.783], [-2.301, 5.971, -15.719], [3.687, 4.102, -13.926], [-3.666, 7.381, -13.919], [-1.615, 9.372, -13.845], [1.745, 2.053, -13.88], [-0.944, 4.498, -13.687], [0.955, 6.59, -13.632], [-3.306, 10.504, -13.064], [-2.622, 5.847, -11.644], [0.231, 2.913, -11.636], [-4.44, 9.195, -11.498], [-1.661, 8.654, -11.231], [1.711, 2.121, -9.739], [-2.033, 5.952, -9.309], [-6.12, 7.962, -8.622], [2.014, 4.104, -8.515], [-1.932, 8.101, -8.432], [-1.973, 3.839, -8.444], [-4.176, 8.056, -7.127], [3.959, 3.987, -7.098], [0.059, 3.977, -7.076], [-3.875, 4.012, -6.977], [0.008, 1.983, -5.642], [0.002, 5.99, -5.634], [-4.01, 6.051, -5.667], [-4.008, 10.005, -5.665], [-6.004, 6.004, -4.245], [2.001, 2.001, -4.245], [2.001, 6.004, -4.245], [-2.001, 6.004, -4.245], [-6.004, 8.005, -2.83], [2.001, 4.002, -2.83], [-2.001, 4.002, -2.83], [-2.001, 8.005, -2.83], [0.0, 8.005, -1.415], [-4.002, 8.005, -1.415], [0.0, 0.0, -1.415], [0.0, 4.002, -1.415], [-4.002, 6.004, 0.0], [-4.002, 10.006, 0.0], [0.0, 2.001, 0.0], [0.0, 6.004, 0.0], [2.001, 6.004, 1.415], [-2.001, 6.004, 1.415], [-2.001, 10.006, 1.415], [2.001, 2.001, 1.415], [-2.001, 4.002, 2.83], [-2.001, 8.005, 2.83], [-6.004, 8.005, 2.83], [2.001, 4.002, 2.83], [0.0, 0.0, 4.245], [0.0, 4.002, 4.245], [-4.002, 4.002, 4.245], [-4.002, 8.005, 4.245], [0.01, 1.993, 5.625], [-0.029, 6.024, 5.646], [-4.011, 6.019, 5.7], [-3.979, 9.985, 5.701], [-1.996, 2.036, 6.942], [-6.025, 9.865, 7.04], [-2.012, 6.139, 7.095], [-5.976, 5.989, 7.189], [1.945, 4.016, 8.315], [-1.974, 4.02, 8.438], [-5.933, 8.018, 8.632], [-2.03, 8.007, 8.682], [-4.048, 11.802, 9.524], [0.048, 7.551, 9.63], [0.014, 4.372, 9.634], [0.293, 5.898, 11.397], [-4.721, 10.846, 11.578], [-7.467, 8.304, 12.961], [-0.193, 2.467, 13.426], [-5.31, 7.6, 13.442], [-2.924, 4.935, 13.6], [1.933, 4.356, 13.766], [-0.885, 6.882, 13.915], [-3.52, 9.794, 13.978], [0.475, 5.608, 15.709], [-2.208, 8.288, 15.741], [-4.931, 10.966, 15.78], [-6.908, 8.943, 15.733], [-1.548, 3.612, 15.82], [-4.206, 6.28, 15.843], [-0.865, 6.952, 17.706], [-3.556, 9.636, 17.707], [1.788, 4.299, 17.702], [-0.202, 2.284, 17.668], [-2.874, 4.952, 17.7], [-5.561, 7.636, 17.674], [-4.216, 6.298, 19.639], [-6.879, 8.963, 19.626], [-1.539, 3.624, 19.636], [0.449, 5.635, 19.642], [-2.206, 8.289, 19.63], [-4.875, 10.962, 19.641], [-3.524, 9.622, 21.581], [1.79, 4.307, 21.558], [-0.884, 6.962, 21.599], [-2.884, 4.966, 21.581], [-5.54, 7.628, 21.57], [-0.211, 2.298, 21.54]]}}, {"contact_face": "(100)", "contact_strains_percent": [3.4, 3.4], "area_angstrom2": 80.1, "formula": "As28Be40Sc32Te45", "electron_barrier_eV": 1.39, "hole_barrier_eV": 1.01, "interface_energy_J_per_m2": 0.53, "rough_electron_barriers_at_the_semiconductors_upper_and_lower_faces_from_the_field_in_its_middle_eV": [1.72, 1.07], "k_mesh": [4, 4, 1], "largest_force_eV_per_angstrom": 0.101, "relaxation_settled": true, "thickest_mixed_layer_angstrom": 2.4, "contact_atoms": 60, "contact_atoms_over_3.6_angstrom_from_the_semiconductors": 44, "structure_from_the_learned_potential": {"lattice_angstrom": [[4.002, 8.005, 0.0], [-8.005, 4.002, 0.0], [-0.36, 0.939, 42.468]], "species": ["As", "As", "Sc", "As", "Sc", "Sc", "Sc", "As", "As", "Sc", "Sc", "Sc", "Sc", "As", "Sc", "As", "As", "As", "Sc", "Te", "Sc", "Te", "Te", "Te", "Te", "Be", "Be", "Be", "Be", "Be", "Te", "Te", "Te", "Te", "Te", "Be", "Be", "Be", "Be", "Be", "Te", "Te", "Te", "Te", "Te", "Be", "Be", "Be", "Be", "Be", "Te", "Te", "Te", "Te", "Te", "Be", "Be", "Be", "Be", "Be", "Te", "Te", "Te", "Te", "Te", "Be", "Be", "Be", "Be", "Be", "Te", "Te", "Te", "Te", "Te", "Be", "Be", "Be", "Be", "Be", "Te", "Te", "Te", "Te", "Te", "Be", "Be", "Be", "Be", "Be", "Te", "Te", "Te", "Te", "Te", "Be", "Be", "Be", "Be", "Te", "Te", "Te", "Te", "Sc", "Be", "Te", "As", "Sc", "As", "As", "As", "Sc", "Sc", "Sc", "Sc", "As", "Sc", "Sc", "As", "As", "Sc", "Sc", "As", "Sc", "As", "Sc", "As", "Sc", "As", "Sc", "As", "Sc", "As", "Sc", "As", "Sc", "As", "Sc", "As", "Sc", "As", "Sc", "As", "Sc", "As"], "cartesian_positions_angstrom": [[1.8, 8.032, -17.243], [-3.782, 8.811, -17.192], [-3.354, 11.655, -17.242], [-1.393, 5.63, -17.172], [1.436, 5.2, -17.225], [-1.019, 8.417, -17.213], [-1.785, 2.834, -17.208], [-4.58, 3.226, -17.152], [1.04, 2.426, -17.15], [-4.191, 6.03, -17.192], [1.884, 8.022, -14.655], [-1.182, 5.516, -14.525], [-3.867, 9.08, -14.524], [-7.375, 3.685, -14.56], [-4.556, 3.078, -14.458], [1.466, 5.236, -14.513], [-1.83, 2.807, -14.496], [-1.03, 8.366, -14.453], [0.821, 2.404, -14.4], [-4.158, 6.033, -14.096], [-1.533, 8.254, -11.883], [0.11, 1.901, -11.462], [-3.971, 9.654, -11.451], [-0.137, 5.862, -11.4], [-4.013, 2.515, -11.369], [-1.886, 2.051, -10.114], [2.016, 5.913, -10.031], [-2.038, 10.21, -9.981], [-6.499, 6.004, -9.651], [-1.535, 5.978, -9.534], [2.01, 7.996, -8.657], [1.993, 4.016, -8.485], [-1.976, 8.085, -8.517], [-1.998, 3.943, -8.455], [-6.026, 4.028, -8.422], [0.077, 8.009, -7.119], [3.931, 8.001, -7.088], [-4.017, 8.01, -7.07], [-3.997, 3.999, -7.036], [0.002, 4.001, -7.021], [0.009, 9.991, -5.672], [-3.994, 6.011, -5.673], [-4.011, 10.008, -5.674], [-0.011, 1.984, -5.655], [0.007, 6.024, -5.671], [2.001, 6.004, -4.245], [-2.001, 2.001, -4.245], [-2.001, 6.004, -4.245], [-2.001, 10.006, -4.245], [-6.004, 6.004, -4.245], [2.001, 8.005, -2.83], [-2.001, 4.002, -2.83], [-2.001, 8.005, -2.83], [-6.004, 4.002, -2.83], [-6.004, 8.005, -2.83], [-4.002, 8.005, -1.415], [0.0, 0.0, -1.415], [0.0, 4.002, -1.415], [0.0, 8.005, -1.415], [-4.002, 4.002, -1.415], [-4.002, 10.006, 0.0], [0.0, 2.001, 0.0], [0.0, 6.004, 0.0], [0.0, 10.006, 0.0], [-4.002, 6.004, 0.0], [-2.001, 6.004, 1.415], [-2.001, 10.006, 1.415], [-6.004, 6.004, 1.415], [2.001, 6.004, 1.415], [-2.001, 2.001, 1.415], [-2.001, 8.005, 2.83], [-6.004, 4.002, 2.83], [-6.004, 8.005, 2.83], [2.001, 8.005, 2.83], [-2.001, 4.002, 2.83], [0.0, 4.002, 4.245], [0.0, 8.005, 4.245], [-4.002, 4.002, 4.245], [-4.002, 8.005, 4.245], [4.002, 8.005, 4.245], [-0.015, 5.993, 5.675], [0.025, 10.003, 5.662], [-3.983, 5.997, 5.635], [-4.018, 10.012, 5.662], [-0.026, 2.009, 5.66], [-5.994, 6.009, 6.99], [-2.004, 9.936, 7.035], [1.985, 6.017, 7.075], [-2.018, 6.012, 7.12], [-2.004, 2.027, 7.142], [-5.891, 4.006, 8.399], [-1.905, 8.006, 8.48], [1.968, 3.988, 8.467], [1.963, 7.999, 8.558], [-2.006, 3.999, 8.653], [0.074, 0.41, 9.458], [-3.936, 7.606, 9.492], [0.061, 3.903, 10.01], [-4.072, 4.041, 10.092], [0.064, 1.761, 11.379], [-3.986, 6.195, 11.404], [-0.77, 10.121, 11.441], [0.347, 5.877, 11.49], [1.452, 8.559, 11.535], [-1.805, 6.33, 12.372], [-4.13, 9.78, 14.086], [1.516, 8.9, 14.302], [-1.151, 9.538, 14.346], [-4.934, 4.202, 14.486], [0.635, 3.404, 14.496], [-1.815, 6.579, 14.499], [0.9, 6.08, 14.454], [0.318, 0.77, 14.431], [-4.62, 6.823, 14.455], [-2.152, 3.732, 14.615], [-1.341, 9.368, 17.078], [1.461, 8.914, 17.108], [-4.128, 9.769, 17.152], [0.244, 0.551, 17.112], [1.062, 6.166, 17.126], [-4.969, 4.159, 17.183], [-1.76, 6.599, 17.185], [-4.539, 6.991, 17.138], [0.673, 3.371, 17.193], [-2.152, 3.75, 17.185], [-4.545, 6.966, 19.864], [-4.14, 9.767, 19.841], [1.057, 6.165, 19.849], [1.455, 8.966, 19.822], [-1.335, 9.373, 19.834], [-4.948, 4.165, 19.874], [0.254, 0.563, 19.839], [0.659, 3.364, 19.878], [-2.144, 3.759, 19.878], [-1.744, 6.569, 19.864], [-4.143, 9.77, 22.553], [0.257, 0.56, 22.538], [1.458, 8.964, 22.529], [-2.142, 3.766, 22.565], [-4.941, 4.159, 22.579], [-4.542, 6.961, 22.58], [0.66, 3.361, 22.584], [1.061, 6.165, 22.546], [-1.739, 6.567, 22.568], [-1.346, 9.367, 22.552]]}, "structure_relaxed_in_r2scan": {"lattice_angstrom": [[4.002, 8.005, 0.0], [-8.005, 4.002, 0.0], [-0.373, 0.94, 42.479]], "species": ["As", "As", "Sc", "As", "Sc", "Sc", "Sc", "As", "As", "Sc", "Sc", "Sc", "Sc", "As", "Sc", "As", "As", "As", "Sc", "Te", "Sc", "Te", "Te", "Te", "Te", "Be", "Be", "Be", "Be", "Be", "Te", "Te", "Te", "Te", "Te", "Be", "Be", "Be", "Be", "Be", "Te", "Te", "Te", "Te", "Te", "Be", "Be", "Be", "Be", "Be", "Te", "Te", "Te", "Te", "Te", "Be", "Be", "Be", "Be", "Be", "Te", "Te", "Te", "Te", "Te", "Be", "Be", "Be", "Be", "Be", "Te", "Te", "Te", "Te", "Te", "Be", "Be", "Be", "Be", "Be", "Te", "Te", "Te", "Te", "Te", "Be", "Be", "Be", "Be", "Be", "Te", "Te", "Te", "Te", "Te", "Be", "Be", "Be", "Be", "Te", "Te", "Te", "Te", "Sc", "Be", "Te", "As", "Sc", "As", "As", "As", "Sc", "Sc", "Sc", "Sc", "As", "Sc", "Sc", "As", "As", "Sc", "Sc", "As", "Sc", "As", "Sc", "As", "Sc", "As", "Sc", "As", "Sc", "As", "Sc", "As", "Sc", "As", "Sc", "As", "Sc", "As", "Sc", "As", "Sc", "As"], "cartesian_positions_angstrom": [[1.816, 8.032, -17.261], [-3.768, 8.815, -17.208], [-3.346, 11.651, -17.241], [-1.382, 5.628, -17.197], [1.445, 5.208, -17.235], [-0.992, 8.417, -17.252], [-1.783, 2.826, -17.222], [-4.57, 3.228, -17.172], [1.054, 2.43, -17.166], [-4.172, 6.036, -17.217], [1.897, 8.025, -14.684], [-1.199, 5.508, -14.581], [-3.864, 9.074, -14.57], [-7.366, 3.686, -14.527], [-4.568, 3.1, -14.516], [1.466, 5.247, -14.49], [-1.818, 2.799, -14.482], [-1.0, 8.364, -14.483], [0.846, 2.414, -14.48], [-4.145, 6.041, -14.082], [-1.52, 8.256, -11.964], [0.089, 1.901, -11.441], [-3.972, 9.628, -11.422], [-0.123, 5.878, -11.385], [-4.015, 2.51, -11.358], [-1.909, 2.047, -10.108], [2.013, 5.927, -10.027], [-2.031, 10.19, -9.981], [-6.509, 6.008, -9.645], [-1.523, 5.988, -9.524], [2.003, 7.999, -8.627], [1.985, 4.022, -8.469], [-1.987, 8.08, -8.487], [-2.0, 3.952, -8.443], [-6.031, 4.018, -8.422], [0.065, 8.002, -7.111], [3.932, 8.0, -7.089], [-4.014, 8.009, -7.069], [-4.001, 4.004, -7.04], [-0.001, 3.999, -7.02], [0.008, 9.993, -5.663], [-3.999, 6.011, -5.659], [-4.015, 10.009, -5.662], [-0.01, 1.986, -5.648], [0.006, 6.018, -5.656], [2.001, 6.004, -4.245], [-2.001, 2.001, -4.245], [-2.001, 6.004, -4.245], [-2.001, 10.006, -4.245], [-6.004, 6.004, -4.245], [2.001, 8.005, -2.83], [-2.001, 4.002, -2.83], [-2.001, 8.005, -2.83], [-6.004, 4.002, -2.83], [-6.004, 8.005, -2.83], [-4.002, 8.005, -1.415], [0.0, 0.0, -1.415], [0.0, 4.002, -1.415], [0.0, 8.005, -1.415], [-4.002, 4.002, -1.415], [-4.002, 10.006, 0.0], [0.0, 2.001, 0.0], [0.0, 6.004, 0.0], [0.0, 10.006, 0.0], [-4.002, 6.004, 0.0], [-2.001, 6.004, 1.415], [-2.001, 10.006, 1.415], [-6.004, 6.004, 1.415], [2.001, 6.004, 1.415], [-2.001, 2.001, 1.415], [-2.001, 8.005, 2.83], [-6.004, 4.002, 2.83], [-6.004, 8.005, 2.83], [2.001, 8.005, 2.83], [-2.001, 4.002, 2.83], [0.0, 4.002, 4.245], [0.0, 8.005, 4.245], [-4.002, 4.002, 4.245], [-4.002, 8.005, 4.245], [4.002, 8.005, 4.245], [-0.01, 5.994, 5.664], [0.022, 10.003, 5.657], [-3.981, 5.997, 5.63], [-4.016, 10.013, 5.649], [-0.024, 2.008, 5.654], [-5.992, 6.006, 6.987], [-2.008, 9.937, 7.032], [1.994, 6.022, 7.076], [-2.01, 6.008, 7.112], [-2.001, 2.021, 7.146], [-5.898, 4.007, 8.384], [-1.904, 8.003, 8.455], [1.97, 3.985, 8.453], [1.954, 7.995, 8.543], [-2.01, 4.001, 8.624], [0.066, 0.424, 9.438], [-3.932, 7.584, 9.481], [0.051, 3.896, 9.991], [-4.072, 4.042, 10.076], [0.042, 1.778, 11.346], [-3.974, 6.182, 11.376], [-0.764, 10.12, 11.418], [0.359, 5.87, 11.465], [1.446, 8.557, 11.616], [-1.788, 6.329, 12.336], [-4.136, 9.787, 14.066], [1.519, 8.916, 14.312], [-1.172, 9.516, 14.394], [-4.924, 4.196, 14.461], [0.628, 3.39, 14.477], [-1.811, 6.586, 14.468], [0.896, 6.066, 14.483], [0.337, 0.738, 14.497], [-4.62, 6.83, 14.51], [-2.153, 3.745, 14.636], [-1.34, 9.368, 17.087], [1.458, 8.929, 17.139], [-4.139, 9.772, 17.165], [0.247, 0.55, 17.129], [1.064, 6.169, 17.134], [-4.956, 4.162, 17.187], [-1.75, 6.596, 17.201], [-4.541, 6.997, 17.15], [0.664, 3.377, 17.203], [-2.15, 3.758, 17.195], [-4.546, 6.963, 19.876], [-4.142, 9.767, 19.836], [1.059, 6.164, 19.862], [1.458, 8.967, 19.823], [-1.338, 9.373, 19.846], [-4.946, 4.168, 19.868], [0.258, 0.565, 19.856], [0.661, 3.362, 19.877], [-2.145, 3.764, 19.892], [-1.743, 6.569, 19.862], [-4.142, 9.774, 22.549], [0.257, 0.562, 22.552], [1.46, 8.963, 22.523], [-2.144, 3.765, 22.575], [-4.948, 4.162, 22.571], [-4.543, 6.965, 22.588], [0.655, 3.365, 22.582], [1.06, 6.164, 22.557], [-1.739, 6.563, 22.559], [-1.345, 9.368, 22.549]]}}], "notes_on_the_results": {"notes": ["in cells 2 and 3 the two interfaces together are rich in the semiconductor's anions, as the search could choose among a face's endings and add atoms; a real contact with fewer to draw on could have another barrier", "at hole barriers under 0.00 eV the Fermi level is inside r²SCAN's own valence band, whose holes may hold the barrier up", "in 2 of its 3 cells the two crystals have mixed, so the interface isn't abrupt: the barrier there is that of the mixed layer found, and not of the contact's own crystal and face, and the interface energy includes the heat of that reaction, as far as this thin cell and short search let it go", "the search could add or remove atoms at the chemical potentials given, as if from a reservoir, and the interface energy includes what that gained; had the two crystals been their only source, with pure elements left over, the same cells would give 1.34 J/m², or less if those elements reacted in turn"]}, "run_times": ["structure search with the learned potential PET-MAD, 3 runs (104 to 145 atoms): 573 to 728 s each on 16 vCPUs (AMD EPYC).", "r²SCAN relaxation in our DFT code, 3 runs (104 to 145 atoms): 60 to 463 s each on 16 vCPUs (AMD EPYC, Intel Xeon).", "r²SCAN single point in our DFT code (104 atoms): 818 s on 16 vCPUs (Intel Xeon).", "r²SCAN single point in our DFT code (107 atoms): 239 s on 16 vCPUs (Intel Xeon).", "r²SCAN single point in our DFT code (145 atoms): 411 s on 60 vCPUs (AMD EPYC)."]}